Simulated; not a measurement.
{"material": "amorphous SiO₂/largely crystalline HfO₂ with an oxide layer of 75% Be and 25% Y", "family": "dipole layers between amorphous silica and largely crystalline hafnia", "design": {"dopant": "Be", "codopant": "Y", "share": 25}, "added_cations_1e14_per_cm2": {"Be": 5.44, "Y": 1.81}, "method": "Learned potentials made this structure. NEP89 quenched the two films, and PET-MAD relaxed them, and then, with every mass set to 25 u, melted the middle of the stack at 5000 K, held it at 3200 K for 4.5 ps, cooled it to 1400 K in 9 ps and then to 100 K, and relaxed it. r²SCAN at 500 eV (PAW, Γ point, dipole correction) then relaxed it for up to 12 steps, towards 0.12 eV/Å. Atoms tagged 0 stayed where the potentials put them, and those tagged 2 moved as one body. The undoped stacks' and crystalline oxides' values were calculated beforehand in the DFT code, with the same PAW files. A threshold shift is the vacuum step of a blank, which is the same stack with a layer of HfO₂, less this stack's.", "check_against_measurements": "This method missed its check: for six elements, differences between mean shifts were 0.32 V off, where 0.25 was allowed and predicting no change gives 0.44. That supports a large change's direction, and not its size. The other quantities are unchecked. No measured shift was compared for Be. Measured with Y alone, in other stacks: −0.14 V for 0.1 nm of its oxide, and −0.22 V for 0.7 nm (Zheng et al., IEEE Transactions on Electron Devices, 2022).", "limits": "There is no silicon channel, gate metal or fixed charge, and the layer was put at the interface by hand. The potentials have no explicit long-range electrostatics. PET-MAD's energies favour large dipoles more than r²SCAN's do, so it probably exaggerates differences between layers. The slab's free faces can set its gap. The melt's height is fixed by an assumed volume for each oxide, which the added thickness mostly repeats.", "note": "This is one small glass. Its step scatters from glass to glass by 0.6 to 1.2 V, depending on the layer, so only the mean of many is a prediction. A state's shares are as the DFT code divides it among the atoms, and another division would give other shares.", "zero_of_the_shifts": "The blank only adds HfO₂ to HfO₂, which should shift nothing, yet its vacuum step lies 0.26 ± 0.05 V from that of the stack with no layer, for an unknown cause. So the zero of these shifts is unsure by about that much, and those from the blank were mostly more negative than the measured ones. This layer's mean shift is negative from the blank and positive from the stack with no layer, so the calculation doesn't show which way it moves a threshold.", "threshold_shift_of_all_cells_V": {"mean": -0.084, "standard_error": 0.073, "cells": 128, "mean_from_the_stack_with_no_layer": 0.18}, "r2SCAN": {"vacuum_step_hafnia_less_silica_eV": -1.879, "slab_gap_eV": 4.082, "highest_filled_state_shares": {"O": 0.94, "Si": 0.03, "Hf": 0.0, "Be": 0.02, "Y": 0.0}, "lowest_empty_state_shares": {"O": 0.41, "Si": 0.0, "Hf": 0.57, "Be": 0.0, "Y": 0.02}, "threshold_shift_V": 0.497, "largest_force_left_eV_per_angstrom": 0.084, "dopants": {"Be": {"effective_coordination_number": 3.24, "oxygen_bond_angstrom": 1.582, "share_of_its_oxygens_on_Si": 0.64, "share_of_its_oxygens_on_Hf": 0.43}, "Y": {"effective_coordination_number": 5.02, "oxygen_bond_angstrom": 2.279, "share_of_its_oxygens_on_Si": 0.18, "share_of_its_oxygens_on_Hf": 1.0}}, "Si_O_Si_bridges": 39, "oxygens_on_one_Si": 18, "O_O_bonds": 0}, "structure_from_the_learned_potentials": {"cell_angstrom": [10.5, 10.5, 28.0], "elements": "O O O O O O O O Si O Si O O O Si O Si O O Si O Si O O Si Si Si O O O Si O O O Si O Si O O O Si O O O O O O O O Si Si Si Si O Si O O O O Si O O Si O Si O Si O O O Si Si Hf O O Hf Hf O O O O Hf O O O O O Hf O Hf O O O O Hf O O Hf O Hf O Hf O O O O O O Hf O O O O Hf Hf Hf O Hf O O Hf O O O Hf O Hf O O O Hf Hf O O Hf O Hf O O O Hf O Hf O O Be O O Be O O Be Be Y Y Be O O O Be O", "tags": "00101010110110110010100000011110010101010110100010100010111100111010101121212222121221211112112121121212221122221211212211212212212211211112121111111111111111111", "positions_angstrom": [[5.346, 7.885, 5.472], [6.791, 5.822, 5.873], [2.515, 2.034, 12.187], [0.037, 2.566, 6.688], [6.675, 10.077, 13.224], [3.437, 4.273, 8.107], [9.571, 4.202, 14.886], [1.665, 0.792, 5.72], [3.409, 8.99, 11.228], [9.543, 1.626, 15.622], [1.586, 2.216, 6.482], [7.4, 5.184, 9.987], [0.25, 0.664, 11.348], [2.336, 8.826, 7.218], [7.865, 0.406, 9.509], [1.624, 3.428, 9.784], [7.77, 0.373, 6.321], [4.191, 5.452, 5.848], [2.314, 7.868, 11.647], [1.474, 7.513, 7.695], [8.66, 1.22, 12.471], [8.383, 5.905, 6.142], [7.542, 0.557, 7.916], [5.347, 9.317, 7.668], [9.937, 8.491, 5.932], [5.214, 8.133, 8.783], [2.143, 9.734, 5.857], [9.814, 4.409, 19.34], [4.433, 9.066, 12.473], [4.049, 8.581, 9.804], [9.072, 8.501, 11.034], [5.153, 6.782, 7.868], [8.458, 3.424, 8.007], [4.504, 1.106, 13.552], [2.932, 2.97, 8.922], [2.722, 10.446, 11.146], [5.375, 6.476, 6.271], [7.995, 7.348, 11.633], [8.534, 5.994, 7.767], [1.812, 7.104, 9.205], [9.028, 3.075, 6.509], [8.894, 1.645, 9.829], [9.97, 4.902, 9.56], [8.937, 9.77, 6.022], [1.216, 5.52, 11.334], [9.098, 7.178, 5.395], [3.725, 9.862, 5.416], [1.899, 6.135, 6.915], [6.75, 0.458, 10.665], [8.52, 4.809, 8.878], [5.099, 10.09, 13.539], [2.922, 4.879, 6.676], [5.168, 9.394, 6.04], [10.449, 7.977, 7.386], [9.609, 1.802, 11.255], [0.84, 8.941, 5.153], [6.394, 7.677, 9.8], [8.654, 9.466, 9.825], [10.176, 3.283, 11.555], [2.686, 5.521, 16.116], [6.382, 10.398, 5.607], [2.355, 1.893, 7.868], [1.305, 7.017, 10.729], [3.939, 2.224, 9.89], [0.531, 4.257, 10.577], [8.192, 1.866, 5.813], [3.465, 2.405, 13.456], [2.261, 3.598, 5.884], [10.353, 7.674, 10.64], [8.988, 4.465, 5.658], [10.284, 5.569, 15.323], [6.816, 6.475, 10.803], [3.969, 2.409, 22.422], [8.481, 3.236, 17.761], [2.68, 4.162, 22.792], [5.389, 5.281, 13.763], [1.303, 4.161, 21.322], [0.181, 9.412, 21.025], [7.961, 5.904, 20.831], [7.956, 9.406, 20.831], [1.463, 0.981, 19.197], [3.966, 9.409, 22.422], [7.105, 5.091, 16.804], [5.434, 5.91, 21.024], [5.12, 7.659, 22.843], [6.213, 7.327, 19.235], [2.707, 9.41, 20.839], [8.007, 3.371, 15.702], [0.796, 0.367, 13.636], [0.694, 5.994, 18.611], [1.046, 2.443, 17.236], [7.925, 7.658, 22.783], [4.085, 5.946, 15.342], [2.281, 6.57, 17.333], [1.303, 7.662, 21.324], [6.504, 4.267, 19.196], [2.675, 0.66, 22.794], [1.099, 1.292, 15.392], [1.011, 7.903, 19.252], [3.971, 5.909, 22.42], [10.094, 5.637, 16.965], [6.554, 4.161, 21.317], [5.498, 7.744, 16.874], [10.366, 7.662, 22.847], [5.122, 4.16, 22.844], [2.677, 7.662, 22.795], [2.518, 2.45, 14.758], [9.21, 7.055, 18.83], [9.214, 9.409, 22.415], [2.711, 5.913, 20.838], [0.184, 2.412, 21.026], [5.43, 9.412, 21.027], [4.665, 2.433, 18.159], [9.216, 2.41, 22.415], [5.876, 9.072, 18.412], [2.749, 2.735, 18.41], [5.117, 0.661, 22.846], [9.412, 9.018, 19.032], [7.924, 0.662, 22.78], [10.364, 0.66, 22.844], [8.146, 8.035, 13.898], [6.337, 0.48, 19.247], [7.927, 4.163, 22.792], [7.018, 1.552, 16.566], [6.547, 0.661, 21.314], [7.958, 2.418, 20.832], [8.608, 0.178, 16.62], [0.186, 5.912, 21.031], [10.368, 4.159, 22.846], [6.689, 3.997, 14.379], [1.301, 0.661, 21.322], [9.216, 5.908, 22.418], [9.059, 0.827, 18.712], [7.771, 9.2, 17.857], [6.55, 7.661, 21.314], [8.381, 9.379, 15.209], [8.207, 5.282, 18.566], [9.296, 9.184, 12.507], [3.247, 4.273, 17.033], [2.709, 2.407, 20.84], [10.174, 2.449, 18.762], [5.431, 2.412, 21.026], [6.586, 2.248, 18.445], [1.674, 4.2, 19.213], [4.144, 9.821, 17.695], [9.993, 0.103, 12.753], [6.334, 7.226, 14.347], [4.171, 3.819, 13.251], [3.267, 1.41, 10.937], [10.385, 9.63, 17.407], [5.802, 5.939, 11.909], [5.447, 7.988, 15.388], [3.828, 10.007, 16.184], [2.033, 9.576, 18.22], [5.197, 5.762, 17.656], [7.286, 0.483, 12.115], [1.412, 5.444, 15.11], [4.777, 9.435, 15.037], [9.542, 6.791, 14.553], [1.57, 0.701, 12.191], [2.341, 10.421, 16.137]]}, "structure_after_r2SCAN": {"cell_angstrom": [10.5, 10.5, 28.0], "elements": "O O O O O O O O Si O Si O O O Si O Si O O Si O Si O O Si Si Si O O O Si O O O Si O Si O O O Si O O O O O O O O Si Si Si Si O Si O O O O Si O O Si O Si O Si O O O Si Si Hf O O Hf Hf O O O O Hf O O O O O Hf O Hf O O O O Hf O O Hf O Hf O Hf O O O O O O Hf O O O O Hf Hf Hf O Hf O O Hf O O O Hf O Hf O O O Hf Hf O O Hf O Hf O O O Hf O Hf O O Be O O Be O O Be Be Y Y Be O O O Be O", "tags": "00101010110110110010100000011110010101010110100010100010111100111010101121212222121221211112112121121212221122221211212211212212212211211112121111111111111111111", "positions_angstrom": [[5.346, 7.885, 5.472], [6.791, 5.822, 5.873], [2.662, 2.1, 12.192], [0.037, 2.566, 6.688], [6.803, 10.12, 13.191], [3.437, 4.273, 8.107], [9.832, 4.242, 14.903], [1.665, 0.792, 5.72], [3.478, 9.022, 11.261], [9.748, 1.656, 15.594], [1.586, 2.216, 6.482], [7.432, 5.21, 10.006], [0.38, 0.752, 11.349], [2.336, 8.826, 7.218], [7.924, 0.456, 9.498], [1.632, 3.418, 9.798], [7.77, 0.373, 6.321], [4.191, 5.452, 5.848], [2.367, 7.909, 11.66], [1.474, 7.513, 7.695], [8.775, 1.248, 12.456], [8.383, 5.905, 6.142], [7.542, 0.557, 7.916], [5.347, 9.317, 7.668], [9.937, 8.491, 5.932], [5.214, 8.133, 8.783], [2.143, 9.734, 5.857], [10.062, 4.457, 19.335], [4.522, 9.094, 12.492], [4.088, 8.595, 9.833], [9.156, 8.549, 11.013], [5.153, 6.782, 7.868], [8.458, 3.424, 8.007], [4.636, 1.136, 13.555], [2.932, 2.97, 8.922], [2.823, 10.49, 11.18], [5.375, 6.476, 6.271], [8.085, 7.397, 11.605], [8.534, 5.994, 7.767], [1.876, 7.121, 9.196], [9.028, 3.075, 6.509], [8.998, 1.663, 9.806], [9.985, 4.913, 9.541], [8.937, 9.77, 6.022], [1.263, 5.557, 11.307], [9.098, 7.178, 5.395], [3.725, 9.862, 5.416], [1.899, 6.135, 6.915], [6.828, 0.554, 10.665], [8.52, 4.809, 8.878], [5.237, 10.123, 13.524], [2.922, 4.879, 6.676], [5.168, 9.394, 6.04], [10.449, 7.977, 7.386], [9.703, 1.851, 11.235], [0.84, 8.941, 5.153], [6.435, 7.709, 9.776], [8.706, 9.516, 9.824], [10.21, 3.345, 11.574], [2.931, 5.544, 16.111], [6.382, 10.398, 5.607], [2.355, 1.893, 7.868], [1.375, 7.058, 10.718], [3.984, 2.24, 9.854], [0.556, 4.298, 10.564], [8.192, 1.866, 5.813], [3.63, 2.457, 13.448], [2.261, 3.598, 5.884], [10.434, 7.731, 10.605], [8.988, 4.465, 5.658], [10.535, 5.621, 15.32], [6.885, 6.534, 10.792], [4.244, 2.45, 22.415], [8.741, 3.289, 17.735], [2.955, 4.204, 22.785], [5.606, 5.32, 13.763], [1.579, 4.202, 21.315], [0.456, 9.453, 21.018], [8.236, 5.946, 20.824], [8.231, 9.447, 20.824], [1.714, 1.018, 19.185], [4.241, 9.45, 22.415], [7.345, 5.111, 16.786], [5.71, 5.951, 21.017], [5.395, 7.7, 22.836], [6.476, 7.37, 19.222], [2.982, 9.451, 20.832], [8.245, 3.408, 15.673], [0.942, 0.402, 13.629], [0.95, 6.04, 18.608], [1.265, 2.475, 17.219], [8.2, 7.699, 22.776], [4.345, 5.959, 15.367], [2.539, 6.58, 17.341], [1.578, 7.703, 21.317], [6.772, 4.318, 19.196], [2.95, 0.701, 22.786], [1.301, 1.331, 15.38], [1.282, 7.948, 19.24], [4.246, 5.95, 22.413], [10.349, 5.702, 16.962], [6.83, 4.202, 21.31], [5.758, 7.798, 16.862], [10.641, 7.703, 22.84], [5.397, 4.201, 22.837], [2.952, 7.704, 22.788], [2.673, 2.53, 14.744], [9.478, 7.106, 18.833], [9.489, 9.45, 22.408], [2.986, 5.954, 20.831], [0.459, 2.453, 21.019], [5.705, 9.453, 21.02], [4.92, 2.502, 18.174], [9.491, 2.452, 22.408], [6.121, 9.116, 18.414], [2.992, 2.772, 18.388], [5.392, 0.702, 22.839], [9.658, 9.073, 19.017], [8.199, 0.703, 22.772], [10.639, 0.702, 22.836], [8.366, 8.045, 13.886], [6.585, 0.531, 19.238], [8.202, 4.204, 22.785], [7.25, 1.596, 16.57], [6.822, 0.702, 21.307], [8.233, 2.46, 20.824], [8.823, 0.21, 16.592], [0.462, 5.954, 21.024], [10.644, 4.2, 22.838], [6.967, 4.073, 14.324], [1.576, 0.702, 21.315], [9.491, 5.95, 22.41], [9.296, 0.88, 18.698], [8.015, 9.244, 17.861], [6.825, 7.702, 21.306], [8.545, 9.406, 15.187], [8.47, 5.335, 18.552], [9.434, 9.232, 12.48], [3.469, 4.28, 17.011], [2.984, 2.448, 20.833], [10.42, 2.492, 18.756], [5.707, 2.453, 21.019], [6.839, 2.301, 18.44], [1.923, 4.227, 19.207], [4.384, 9.855, 17.69], [10.128, 0.155, 12.736], [6.561, 7.266, 14.346], [4.398, 3.841, 13.277], [3.374, 1.444, 10.938], [10.612, 9.686, 17.379], [5.88, 6.022, 11.918], [5.7, 8.056, 15.377], [4.059, 10.05, 16.181], [2.27, 9.621, 18.185], [5.459, 5.804, 17.627], [7.391, 0.544, 12.1], [1.663, 5.516, 15.098], [4.984, 9.472, 15.036], [9.787, 6.834, 14.538], [1.698, 0.772, 12.204], [2.586, 10.492, 16.119]]}, "run_times": ["melt and quench of 2 cells with the learned potential PET-MAD, 64 runs (161 atoms): 2,073 to 7,025 s each on 4 vCPUs (AMD EPYC, Intel Xeon).", "r²SCAN relaxation, 128 runs (161 atoms): 112 to 794 s each on 16 vCPUs (AMD EPYC, Intel Xeon).", "HSE06 single point, 4 runs (161 atoms): 350 to 705 s each on 16 vCPUs (AMD EPYC, Intel Xeon)."]}